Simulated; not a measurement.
{"formula": "Li4MnIrO6", "space_group": "C2", "property": "refractive index and optical absorption", "method": {"name": "r²SCAN+U by independent particles, moved to HSE06's gap, without excitons, local fields, phonons or spin–orbit coupling", "program": "dft", "known_error": "We have no test on magnets, and in our tests on 54 other crystals with direct gaps over 1.2 eV, it missed the refractive index measured below the gap by 3% on average."}, "notes": ["Spin–orbit coupling, which is left out, may change the gap and this spectrum.", "The onsets share the error of HSE06's gap. In our tests on 44 magnetic insulators of 3d metals, HSE06 missed the measured gap, mostly an edge of absorption, by 0.7 eV on average, and was usually too wide.", "The remaining notes are on the crystal's structure and ground state.", "The ground state's two gaps alone don't show whether spin–orbit coupling has inverted the bands.", "The magnetic orders were compared without spin–orbit coupling, which is strong on Ir, and can change which is lowest.", "r²SCAN+U can choose the wrong magnetic order, or give one to a crystal that really has none."], "caution": "Some of these results are doubtful; see the notes after them.", "values": {"refractive_index_at_long_wavelengths": 2.34, "electronic_permittivity": 5.47, "refractive_index_at_589_nm": 2.46, "refractive_index_at_589_nm_by_polarisation": {"nearly perpendicular to the ab plane": 2.18, "at 7° from a": 2.57, "along b": 2.62}, "birefringence_at_long_wavelengths": 0.285, "birefringence_at_589_nm": 0.434, "abbe_number": null, "onset_of_direct_absorption_at_1_per_μm_eV": 1.81, "onset_above_band_gap_eV": 0.2, "onset_of_direct_absorption_at_10_per_μm_eV": 2.84, "direct_absorption_at_589_nm_per_μm": 4.7, "efficiency_of_an_ideal_solar_cell_0.5_μm_thick_by_direct_absorption_percent": 23.1}, "structure": {"cell": {"a": 5.086, "b": 8.679, "c": 5.051, "beta": 110.23}, "sites": [["Li", "2a", 0, 0, 0], ["Li", "2a", 0, 0.3205, 0], ["Li", "2a", 0, 0.6571, 0], ["Li", "2b", 0, 0.1531, 0.5], ["Mn", "2b", 0, 0.8256, 0.5], ["Ir", "2b", 0, 0.4876, 0.5], ["O", "4c", 0.2281, 0.663, 0.7294], ["O", "4c", 0.2371, 0.8317, 0.2735], ["O", "4c", 0.2388, 0.9785, 0.7326]], "relaxed_in": "r²SCAN+U (U = 1.7 eV on Mn)", "starting_structure": "a calculated one from the Open Quantum Materials Database"}, "ground_state": {"method": "r²SCAN+U", "program": "dft", "energy_above_hull_meV_per_atom": 21, "magnetic_order": "antiferromagnetic"}, "notes_on_the_results": {"notes": ["Every transition is moved up by 1.29 eV, which makes the least direct gap 1.61 eV, as in HSE06. That is also its band gap.", "The transition across r²SCAN+U's least direct gap is forbidden or nearly so: its Kane energy 2|p|²/m is under 0.01 eV. No transition at that point up to 3.0 eV higher has a mean Kane energy of 1 eV.", "Some polarisation reaches 1 per μm at 1.63 eV, and at 1.87 eV all of them do, a spread of 0.24 eV. The first polarisation lies nearly perpendicular to the bc plane and the last along c, 83° apart.", "Up to 9 eV, the mean ε₂, smoothed by 0.1 eV, has 5 peaks, of which the lowest in energy and the most prominent are 1.1 at 2.1 eV, 5.0 at 3.0 eV, 4.4 at 5.9 eV and 8.2 at 7.5 eV.", "Light of 589 nm lies above the direct gap, so the index there is the real part of a complex one, which we haven't tested and which can change fast with the wavelength. The mean index doesn't rise from 656 nm to 486, where it is 2.61 and 2.61, so it has no Abbe number.", "Sunlight (AM1.5G) offers 25.0 mA/cm² above the band gap of 1.61 eV, of which a film 500 nm thick on a mirror, with no reflection at its front, absorbs 19.1. With only the radiative loss of a perfect absorber with that gap, a film's efficiency would be 23.1%. That is as uncertain as the absorption near the edge.", "The shift exceeds the gap that it corrects, so the strength of the absorption near the edge is uncertain. Where that absorption is strong, the index is uncertain too, even at long wavelengths. In a magnet one shift for all transitions is crude, and those within an ion's own shell, which colour many such crystals, are missing. If p, d or f levels of Ir form a band edge, spin–orbit coupling mixes them, which can brighten a weak or forbidden transition, though not one that parity forbids, and can shrink the spread between polarisations.", "HSE06 can hold up moments and open a false gap in a compound of a 4d or 5d metal that is really a metal, as many ruthenates and molybdates are.", "The remaining notes are on the crystal's structure and ground state.", "The crystal has moments on Ir, which has no U, and in our tests on such compounds the gap in r²SCAN+U was typically a third of HSE06's."]}, "run_times": {"this_property": ["HSE06 single point (24 atoms, 32 k-points, spin-polarised): 61 s on 16 vCPUs (Intel Xeon).", "r²SCAN+U single point with independent-particle optics (24 atoms, 432 k-points, 216-point k-mesh for the optics, 155 bands, k·p interpolation between the k-points, spin-polarised): 3.5 min on 16 vCPUs (Intel Xeon).", "r²SCAN+U single point with independent-particle optics (24 atoms, 432 k-points, 1 k-point for the optics, 47 empty bands, spin-polarised): 2.0 min on 16 vCPUs (Intel Xeon).", "Together these used 1.7 vCPU-hours."]}}